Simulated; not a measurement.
{"formula": "CaLaFeMoO6", "space_group": "Pc", "property": "Bader charges", "method": {"name": "r²SCAN+U (U = 2.5 eV on Fe and 2.7 eV on Mo), with Bader's analysis of the density", "program": "our DFT code", "known_error": "In our tests on over 100 crystals, our DFT code's and VASP's mean charges of an element differed by 0.01 e in the median, and by about 0.3 e at most, in perchlorates, where our DFT code's match a calculation with all the electrons."}, "notes": ["A Bader charge is not an oxidation state: in a salt it's usually smaller, and in an alloy it also counts how the atoms share the space.", "Our own script averages the atoms' charges, and gives any maximum of the density on a bond between two like atoms of a non-metal or metalloid to those atoms.", "The remaining notes are on the crystal's structure and ground state.", "The gap in r²SCAN+U may be too narrow, but a U on Mo or W can also open a gap in a crystal that is really a metal.", "r²SCAN+U can choose the wrong magnetic order, or give one to a crystal that really has none."], "structure": {"cell": {"a": 5.534, "b": 5.641, "c": 9.513, "beta": 124.9}, "sites": [["Ca", "2a", 0, 0.2004, 0], ["La", "2a", 0.4712, 0.2892, 0.4962], ["Fe", "2a", 0.2345, 0.2504, 0.7492], ["Mo", "2a", 0.7338, 0.2493, 0.2478], ["O", "2a", 0.0776, 0.0343, 0.2958], ["O", "2a", 0.3837, 0.4596, 0.1993], ["O", "2a", 0.4875, 0.0373, 0.7067], ["O", "2a", 0.578, 0.2699, 1.0005], ["O", "2a", 0.9038, 0.2242, 0.498], ["O", "2a", 0.9796, 0.4588, 0.7949]], "relaxed_in": "r²SCAN+U (U = 2.5 eV on Fe and 2.7 eV on Mo)", "starting_structure": "a calculated one from the Materials Project"}, "values": {"mean_charges_e": {"Ca": 1.61, "La": 2.15, "Fe": 1.89, "Mo": 2.33, "O": -1.33}, "mean_basin_volumes_Å3": {"Ca": 11.7, "La": 17.3, "Fe": 7.5, "Mo": 10.2, "O": 12.5}}, "ground_state": {"method": "r²SCAN+U", "program": "our DFT code", "energy_above_hull_meV_per_atom": 17, "magnetic_order": "ferrimagnetic"}, "run_times": {"this_property": ["Our DFT code, r²SCAN+U single point with Bader charges (20 atoms, 150 k-points, spin-polarised): 64 s on 16 vCPUs (AMD EPYC)."]}}